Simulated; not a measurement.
{"formula": "Ba2MgWO6", "space_group": "Fm-3m", "property": "electronic permittivity and Born charges", "method": {"name": "HSE06 perturbation theory, with the ions held, on the structure from r²SCAN", "program": "dft", "known_error": "In our tests of HSE06 on 19 crystals without moments, the electronic permittivity was typically 2% from the measured one, and at worst 35% too low."}, "notes": ["The indices and the reflectance, at normal incidence, hold well below the gap and above the vibrations, and the polarisability is by Clausius and Mossotti's relation.", "Tensors have x along a and y in the plane of a and b, and a Born tensor is that of the atom at its site's listed position, with a row for each direction of the field.", "The structure's stability wasn't tested in HSE06.", "The values leave out spin–orbit coupling.", "The remaining notes are on the crystal's structure and ground state.", "In a wide-gap oxide of Ti, V, Nb, Ta, Mo or W, the gap in r²SCAN is typically 0 to 15% below the measured edge of absorption, by our tests."], "values": {"electronic_permittivity": 4.05, "refractive_index": 2.01, "principal_refractive_indices": [2.013, 2.013, 2.013], "birefringence": 0.0, "reflectance_below_the_gap": 0.113, "electronic_polarisability_Å3_per_formula_unit": 16.1, "electronic_permittivity_tensor": [[4.05, 0, 0], [0, 4.05, 0], [0, 0, 4.05]], "born_charges_e": [{"site": "Ba", "mean": 2.79}, {"site": "Mg", "mean": 2.85}, {"site": "W", "mean": 6.62}, {"site": "O", "mean": -2.51, "tensor": [[-3.72, 0, 0], [0, -1.9, 0], [0, 0, -1.9]]}]}, "structure": {"cell": {"a": 8.113}, "sites": [["Ba", "8c", 0.25, 0.25, 0.25], ["Mg", "4a", 0, 0, 0], ["W", "4b", 0.5, 0.5, 0.5], ["O", "24e", 0.262, 0, 0]], "relaxed_in": "r²SCAN", "starting_structure": "a measured one from the Crystallography Open Database"}, "ground_state": {"method": "r²SCAN", "program": "dft", "energy_above_hull_meV_per_atom": 0, "magnetic_order": "none"}, "run_times": {"this_property": ["HSE06 single point (10 atoms, 16 k-points): 5 s on 16 vCPUs (Intel Xeon).", "HSE06 DFPT permittivity and Born charges with their ground state (10 atoms, 16 k-points, 32-point k-mesh for the field's response in a reduced basis, 3×3×3 k-mesh for the exact exchange in that response): 5.6 min on 16 vCPUs (Intel Xeon).", "Together these used 90 vCPU-minutes."]}}